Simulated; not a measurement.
{"formula": "Pd3AuSn", "space_group": "C2/c", "property": "Mössbauer parameters", "of": {"nucleus": "197Au"}, "method": {"name": "r²SCAN", "program": "dft", "known_error": "Those of linear gold(I) were 11 to 38% too small, and those of square-planar gold(III) up to 1.9 mm/s off, most of all where the measured one is near zero."}, "notes": ["Spin–orbit coupling is left out, which can move the gradients at and beside Au and Sn. In our tests it moved some heavy elements' by next to nothing, and Bi's in Bi₂Se₃ by over half.", "Where the asymmetry is near 1, the signs and Vzz's axis say little."], "values": {"sites": {"Au": {"isomer_shift_mm_per_s": null, "quadrupole_splitting_mm_per_s": 0.93, "Vzz_1e21_V_per_m2": 7.86, "asymmetry": 0.84, "Vzz_axis": "towards a neighbouring Sn"}}}, "structure": {"cell": {"a": 4.759, "b": 14.889, "c": 4.774, "beta": 104.02}, "sites": [["Pd", "4e", 0, 0.0514, 0.25], ["Pd", "4e", 0, 0.2499, 0.25], ["Pd", "4e", 0, 0.448, 0.25], ["Au", "4e", 0, 0.853, 0.25], ["Sn", "4e", 0, 0.6434, 0.25]], "relaxed_in": "r²SCAN", "starting_structure": "a calculated one from the Alexandria database"}, "ground_state": {"method": "r²SCAN", "program": "dft", "energy_above_hull_meV_per_atom": 43, "magnetic_order": "none"}, "notes_on_the_results": {"notes": ["The parameters are for atoms at rest. Velocities are for the γ ray of 77.3 keV. The splitting has the sign of eQVzz, for the ground level's tabulated quadrupole moment Q of +547 mb (Stone, IAEA, INDC(NDS)-0833, 2021).", "At Au the isomer shift comes out as +0.73 mm/s.", "By Löwdin's projections in the DFT code, Au's d orbitals hold 9.71 electrons, and dxy + dx²−y² − (dxz + dyz)/2 − dz² is +0.04, with z along the axis of Vzz. These counts move charge from anions to cations, so they compare only between sites with like neighbours, and to about 0.03 electron. A positive imbalance makes Vzz more positive, but uneven p orbitals, which aren't counted, often outweigh it.", "The isomer shift is against a source in Pt, from the density at the nucleus by a straight line that is fitted to the measured shifts of 12 sites. It misses those by nearly a fifth of their range, so the shift isn't given as a value."]}, "run_times": {"this_property": ["r²SCAN single point with electric field gradients (10 atoms, 2,673 k-points): 2.0 min on 16 vCPUs (Intel Xeon).", "r²SCAN single point with electric field gradients on a coarser k-mesh as a check (10 atoms, 1,323 k-points): 42 s on 16 vCPUs (Intel Xeon).", "r²SCAN single point (10 atoms, 675 k-points): 25 s on 16 vCPUs (AMD EPYC).", "Together these used 50 vCPU-minutes."]}}